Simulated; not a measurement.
{"formula": "SrGe", "space_group": "Cmcm", "property": "surface energy and work function", "of": {"face": "(1 1 0)", "termination": "Sr, with Ge at 1.30 Å beneath it as cut"}, "method": {"name": "r²SCAN on a slab", "program": "dft", "known_error": "In our r²SCAN tests, work functions were 0.2 eV too low on average and up to 0.7 (37 faces of 16 crystals), and five elements' mean surface energies within 21% of measurement; compounds' are untested."}, "notes": ["The surface stress is rough: in our test on one face of a metal, it went from 0.8 to 1.9 N/m with the mesh and the thickness.", "The cut breaks 23.2 Sr–Ge (3.28 to 3.37 Å) and 15.4 Sr–Sr (3.75 to 4.11 Å) bonds per nm², for the two new faces together.", "The slab is bare and stoichiometric. A learned potential (PET-OMat) chose its cut and starting positions, from which r²SCAN relaxed it. A reconstruction may have been missed, and no other thickness was tried."], "caution": "The crystal's structure or ground state is in some doubt; see the notes after the results.", "structure": {"cell": {"a": 4.829, "b": 11.385, "c": 4.19}, "sites": [["Sr", "4c", 0, 0.1364, 0.25], ["Ge", "4c", 0, 0.4297, 0.25]], "relaxed_in": "r²SCAN", "starting_structure": "a measured one from the Crystallography Open Database", "slab": {"atoms": 16, "thickness_A": 17.8, "surface_cell": {"a": 4.19, "b": 6.18, "gamma": 90.0}}}, "values": {"surface_energy_J_per_m2": 0.94, "work_function_eV": 2.14, "tensile_surface_stress_averaged_over_directions_N_per_m": 0.9, "outer_atoms_move_out_from_slab_middle_A": {"Sr": -0.08}}, "ground_state": {"method": "r²SCAN", "program": "dft", "energy_above_hull_meV_per_atom": 0, "magnetic_order": "none"}, "notes_on_the_results": {"notes": ["The remaining notes are on the crystal's structure and ground state.", "Learned potentials relaxed some other structures of this formula and put them higher, and DFT didn't calculate them, so one may still be lower."]}, "run_times": {"this_property": ["The learned potential PET-OMat, first guess at the structure, which DFT may not use (4 atoms): 8 s on 4 vCPUs (Intel Xeon).", "The learned potential PET-OMat, screening and relaxations of candidate slabs, 3 runs (at most 112 atoms): from 18 s (1 face) to 56 s (12 faces) on 16 vCPUs (Intel Xeon), summing to 95 s.", "r²SCAN relaxation in a fixed cell, 4 runs (cell with vacuum): from 14 s (12 atoms, 72 k-points, 4 steps) to 1.8 min (32 atoms, 24 k-points, 5 steps) on 16 vCPUs (AMD EPYC), summing to 2.8 min.", "r²SCAN single point, 5 runs: from 14 s (12 atoms, 156 k-points, cell with vacuum) to 2.2 min (32 atoms, 54 k-points, cell with vacuum) on 16 vCPUs (AMD EPYC), summing to 3.5 min.", "r²SCAN single point, 3 runs (4 atoms): from 21 s (1,872 k-points) to 29 s (1,755 k-points) on 4 vCPUs (AMD EPYC), summing to 74 s.", "Together these used 2.2 vCPU-hours.", "These runs were for 4 cuts of its faces together."]}}